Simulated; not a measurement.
{"formula": "Cs2CeHg2S5", "space_group": "P2/c", "property": "relaxed structure and formation energy", "method": {"name": "r²SCAN+rVV10", "program": "dft", "known_error": "On compounds with a large volume per atom in our tests, it missed measured formation enthalpies by 0.06 eV per atom and volumes by 1.7% on average. Its competing phases and elements may have used any of our builds. Put on one zero, their energies agreed within 0.13 meV per atom in nine of ten, but about one magnetic run in fifty ended in another state."}, "notes": ["A learned potential took the relaxation's first steps, and DFT finished it. No distortion of lower symmetry was looked for, except any that an order of spins or orbitals brings, so the crystal may be unstable against one.", "The values with spin–orbit coupling rest on a further run, with no atom moved. All the others leave it out.", "The hull is built from a list of measured and predicted phases of these elements, in the same method. Most of those were relaxed by a learned potential and then loosely by DFT, which in a few left the potential's cell as it was.", "A label such as S1 counts that element's sites, in the structure's order.", "Our list of phases has no other structure of this formula, so none was compared.", "r²SCAN leaves the 4f electron of trivalent Ce at the Fermi level, which can make an insulator a metal. A partly filled 4f shell has several states in r²SCAN, and a calculation can end in one that is up to 0.1 eV per atom above the lowest.", "The gap in r²SCAN+rVV10 is typically 20 to 30% too narrow, by our tests.", "With spin–orbit coupling a gap in r²SCAN+rVV10 is usually too narrow, so it needn't be nearer the real one than the gap without."], "caution": "Some of these results are doubtful; see the notes after them.", "values": {"formation_energy_eV_per_atom": -1.231, "energy_above_hull_meV_per_atom": 9, "cohesive_energy_eV_per_atom": 3.51, "band_gap_eV": 1.22, "gap_is_direct": true, "least_direct_gap_eV": 1.22, "density_g_per_cm3": 5.38, "volume_Å3_per_atom": 29.86, "magnetic_order": "none", "formation_energy_with_spin_orbit_eV_per_atom": -1.239, "band_gap_with_spin_orbit_eV": 1.12, "least_direct_gap_with_spin_orbit_eV": 1.13, "dimensions_of_bonding": 3, "is_polar": false, "nearest_neighbours_Å": {"Hg–S": 2.39, "Ce–S": 2.75, "Cs–S": 3.43}, "neighbours": {"Cs": "8 S at 3.43 to 4.23 Å, 2 Hg at 3.89 and 4.02 Å and 2 Cs at 4.16 Å", "Ce": "6 S (4 at 2.75 and 2 at 2.76 Å) [CeS₆ octahedron, angles 82 to 98°]", "Hg": "4 S (2 at 2.39, 1 at 2.87 and 1 at 2.90 Å, the nearest two 158° apart) [HgS₄, with angles of 85 to 158°]", "S1": "2 Hg at 2.39 Å (114° apart) and 2 Cs at 3.43 Å", "S2": "2 Ce at 2.75 Å, 1 Hg at 2.87 Å and 3 Cs (2 at 3.55 and 1 at 3.83 Å)", "S3": "2 Hg at 2.39 and 2.90 Å, 1 Ce at 2.76 Å and 3 Cs (1 at 3.44, 1 at 3.49 and 1 at 4.23 Å)"}, "shortest_distances_of_other_pairs_Å": {"Ce–Hg": 3.6}, "lowest_mixture_of_other_formulas": [{"formula": "Cs2Hg3S4", "space_group": "Ibam", "share_of_atoms": 0.6, "formation_energy_eV_per_atom": -0.75, "structure_is_from": "the Materials Project"}, {"formula": "CsCeS2", "space_group": "P6_3/mmc", "share_of_atoms": 0.191, "formation_energy_eV_per_atom": -2.132, "structure_is_by_analogy": true}, {"formula": "CsCe2S6", "space_group": "Amm2", "share_of_atoms": 0.171, "formation_energy_eV_per_atom": -1.72, "structure_is_by_analogy": true}, {"formula": "Ce3S5", "space_group": "Pnma", "share_of_atoms": 0.038, "formation_energy_eV_per_atom": -2.321, "structure_is_by_analogy": true}], "energy_above_that_mixture_meV_per_atom": 9}, "structure": {"cell": {"a": 9.875, "b": 4.159, "c": 15.904, "beta": 113.88}, "sites": [["Cs", "4g", 0.2572, 0.2139, 0.051], ["Ce", "2e", 0, 0.2736, 0.25], ["Hg", "4g", 0.3494, 0.1251, 0.8051], ["S", "2f", 0.5, 0.5637, 0.25], ["S", "4g", 0.0631, 0.2255, 0.6586], ["S", "4g", 0.2848, 0.2968, 0.3844]], "relaxed_in": "r²SCAN+rVV10", "before_relaxation": {"source": "a guess, made by putting other elements into another crystal's structure, and relaxing or resizing it with learned potentials", "space_group": "P2/c", "cell": {"a": 10.107, "b": 4.216, "c": 15.973, "beta": 111.83}, "sites": [["Cs", "4g", 0.248, 0.2318, 0.0495], ["Ce", "2e", 0, 0.2554, 0.25], ["Hg", "4g", 0.3492, 0.1304, 0.8031], ["S", "2f", 0.5, 0.5559, 0.25], ["S", "4g", 0.0664, 0.2413, 0.6605], ["S", "4g", 0.2731, 0.2763, 0.3796]]}}, "notes_on_the_results": {"notes": ["Through its 6 S, Ce shares edges with 2 Ce and 4 Hg. Through its 4 S, Hg shares edges with 2 Ce, and corners with 3 Hg (Hg–S–Hg 103 to 114°). That count leaves out Cs.", "The formation energy is relative to bcc Cs, fcc Ce, solid Hg and orthorhombic S₈.", "No moments survive from a start with parallel spins.", "The band gap is direct, at the zone-boundary point k = (0.5, 0, −0.5). The conduction bands are as low at the zone-boundary point k = (0.5, 0, 0), to within 0.01 eV. Here k is in the reciprocal axes of the conventional cell.", "Its Ce comes out tetravalent, with no moment, which is doubtful in a compound without N, O, F or Cl: in our tests Ce was trivalent in all 30 such compounds that had a gap and a measured structure, though most of their formulas ask for that. So the real crystal, if it exists, may have moments on Ce, and then a narrower gap or none, whatever the method's usual error."]}, "run_times": {"relaxation_and_ground_state": ["The learned potential PET-MAD, first guess at the structure, which DFT may not use (20 atoms): 15 s on 4 vCPUs (AMD EPYC).", "r²SCAN+rVV10 single point, 2 runs (20 atoms): 10 s (60 k-points) and 14 s (18 k-points, spin-polarised) on 16 vCPUs (Intel Xeon).", "r²SCAN+rVV10 single point (20 atoms, 15 k-points): 15 s on 4 vCPUs (Intel Xeon).", "r²SCAN+rVV10 relaxation (20 atoms, 18 k-points, 7 steps): 12 s on 16 vCPUs (AMD EPYC).", "r²SCAN+rVV10 single point with band energies, 3 runs (20 atoms, 18 k-points): from 9 s (bands at 22 k-points) to 29 s (bands at 35 k-points) on 16 vCPUs, summing to 49 s.", "r²SCAN+rVV10+SOC single point with band energies, 2 runs (20 atoms, 15 k-points): 22 s (bands at 11 k-points) and 38 s (with a search for the band edges over many further k-points) on 16 vCPUs (Intel Xeon).", "Together these used 41 vCPU-minutes."]}}